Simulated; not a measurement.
{"formula": "ZnGaAsS", "space_group": "R3m", "property": "electronic permittivity and Born charges", "method": {"name": "HSE06 perturbation theory, with the ions held, on the structure from r²SCAN", "program": "dft", "known_error": "In our tests of HSE06 on 19 crystals without moments, the electronic permittivity was typically 2% from the measured one, and at worst 35% too low."}, "notes": ["The indices and the reflectance, at normal incidence, hold well below the gap and above the vibrations, and the polarisability is by Clausius and Mossotti's relation. A single permittivity is a mean over directions, and the single index and the reflectance follow from the mean electronic permittivity. The principal indices are listed lowest first, and the birefringence is their spread.", "Tensors have x along a and y in the plane of a and b, and a Born tensor is that of the atom at its site's listed position, with a row for each direction of the field.", "The structure's stability wasn't tested in HSE06.", "The remaining notes are on the crystal's structure and ground state.", "The gap in r²SCAN is typically 20 to 30% too narrow, by our tests."], "caution": "Some of these results are doubtful; see the notes after them.", "values": {"electronic_permittivity": 7.5, "refractive_index": 2.74, "principal_refractive_indices": [2.659, 2.776, 2.776], "birefringence": 0.117, "reflectance_below_the_gap": 0.216, "electronic_polarisability_Å3_per_formula_unit": 13.9, "electronic_permittivity_tensor": [[7.71, 0, 0], [0, 7.71, 0], [0, 0, 7.07]], "born_charges_e": [{"site": "Zn", "mean": 2.04, "tensor": [[1.96, 0, 0], [0, 1.96, 0], [0, 0, 2.18]]}, {"site": "Ga", "mean": 2.25, "tensor": [[2.26, 0, 0], [0, 2.26, 0], [0, 0, 2.23]]}, {"site": "As", "mean": -1.89, "tensor": [[-2.07, 0, 0], [0, -2.07, 0], [0, 0, -1.53]]}, {"site": "S", "mean": -2.4, "tensor": [[-2.15, 0, 0], [0, -2.15, 0], [0, 0, -2.88]]}]}, "structure": {"cell": {"a": 3.922, "c": 19.163}, "sites": [["Zn", "3a", 0, 0, 0], ["Ga", "3a", 0, 0, 0.4974], ["As", "3a", 0, 0, 0.8732], ["S", "3a", 0, 0, 0.3748]], "relaxed_in": "r²SCAN", "starting_structure": "a calculated one, made by putting other elements into a structure from the Materials Project or the Crystallography Open Database and relaxing it with the learned potential PET-OMat"}, "ground_state": {"method": "r²SCAN", "program": "dft", "energy_above_hull_meV_per_atom": 40, "magnetic_order": "none"}, "notes_on_the_results": {"notes": ["Where the gap without exact exchange is narrow or closed, as it is here, HSE06's electronic permittivity can be far off."]}, "run_times": {"this_property": ["HSE06 single point (4 atoms, 108 k-points): 8 s on 16 vCPUs (AMD EPYC).", "HSE06 DFPT permittivity and Born charges with their ground state (4 atoms, 108 k-points, 2,048-point k-mesh for the field's response in a reduced basis, 3×3×3 k-mesh for the exact exchange in that response): 6.1 min on 32 vCPUs (AMD EPYC).", "Together these used 3.3 vCPU-hours."]}}